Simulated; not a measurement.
{"subject": "Diffusion of one Pt adatom on Pt(110)-(1×2), with missing rows", "substrate": "The cell has Pt₁₀₄ and one adatom, in 11.10 × 15.70 Å at 90°, and is 23.8 Å high. It was cut from the fcc crystal (a = 3.926 Å in r²SCAN+rVV10), with close-packed rows along x, and its lowest 48 atoms are held. The clean slab was relaxed in each semilocal method, also from one random shake, which found nothing lower by over 0.02 eV. No other reconstruction was tried, whatever the real face does.", "method": {"r²SCAN+rVV10": "Plane-wave PAW in the DFT code, with a cutoff of 570 eV (the middle of a smooth one), 3 × 2 k-points shifted off Γ, Gaussian smearing of 0.15 eV extrapolated to zero, and a dipole correction. Spin is collinear, with a free moment. Each site and saddle is converged to 0.03 eV/Å on DFT's own forces, and each saddle's DFT curvature along its path is negative or nearly zero, unless a doubt says otherwise. Forces had an SCF tolerance of 1e-6 eV an atom, which is looser than the default. Each energy had the default, and the program's search for lower electronic states. In a magnetic slab that search keeps the order of the slab's moments.", "PBEsol": "Converged in the same way at its own lattice constant (-0.2%), with a cutoff of 420 eV. Its points began at r²SCAN+rVV10's, and it had no search of its own for other sites or paths.", "RPBE": "Converged in the same way at its own lattice constant (+1.7%), with a cutoff of 420 eV. Its points began at r²SCAN+rVV10's, and it had no search of its own for other sites or paths.", "search": "The learned potential PET-MAD-S v1.6.0, corrected to this case's 20 r²SCAN+rVV10 points, proposed the structures. From 10 unlike places it found 3 sites and traced 5 paths between sites. Exchange with the surface's atoms isn't covered. Every energy here is DFT's, but which sites a saddle joins, and the stability of each point in other directions, rest on that corrected potential.", "left_out": "The energies have no zero-point or thermal part, and no spin–orbit coupling. The cell is neutral, and the surface has no defects but those named."}, "known_errors": ["Against 87 measured barriers on flat faces, mostly of metals, r²SCAN+rVV10's median error is 26% (0.08 eV), more often too high than too low, which misses our mark of 20%. Between cases that share an adatom or a substrate and differ by over 0.1 eV, it has the right order in 169 of 186 pairs, with a mean error of 47% of the mean difference. The measurements have errors too, and those of different laboratories sometimes differ severalfold. On the 67 that all three have, the median errors are 25% in r²SCAN+rVV10, 26% in PBEsol and 19% in RPBE.", "Against 26 measured adsorption energies of metal atoms, nearly all on metals, r²SCAN+rVV10's median error is 26% (0.53 eV; always guessing the measured median gives 15%), and it binds too strongly in 21. That misses our mark of 10%.", "A harder search from other starts, begun on another potential, was made for 24 random cases of this sort. It changed none of 31 barriers by over 0.03 eV, and 2 more had a value in only one of the searches. Rearranged structures are only met by chance, and it met one over 0.1 eV below the usual search's lowest in 1 of those cases. In one its lowest site was 1.6 eV (20%) higher.", "In 15 random cases on flat metals, two more layers with a finer k-mesh and more vacuum changed barriers by a mean of 0.01 eV (2% of their mean size) and at most 0.03 eV, and adsorption energies by a mean of 0.04 eV (1% or less of their mean size) and at most 0.14 eV. In 1 case the larger cell gave no barrier. In one more the two cells' lowest sites were unlike structures, 2.8 eV apart.", "In 11 random cases on flat metals, a wider cell changed barriers by a mean of 0.01 eV (3% of their mean size) and at most 0.07 eV, and adsorption energies by a mean of 0.04 eV (1% of their mean size) and at most 0.11 eV. In one more the two cells' lowest sites were unlike structures, 1.1 eV apart."], "meanings": "An adsorption energy is from the clean slab and the free atom, and is negative where the atom binds. A barrier for hopping is the highest saddle on the lowest route that was found from the adatom's lowest site to a copy of it, less that site's energy. A structure counts as rearranged, and not as a site, if an atom of the slab has left its place, or if the adatom lies over 2 Å below where it would touch the slab from above (by covalent radii).", "doubts": ["Some of these results are doubtful; see the notes after them."], "energies_eV": {"barrier for hopping, in the easiest direction": {"r²SCAN+rVV10": 1.157, "PBEsol": 1.172, "RPBE": 0.852}, "barrier for hopping, in any other direction": {"r²SCAN+rVV10": 1.704, "PBEsol": 1.611, "RPBE": 1.162}, "adsorption energy": {"r²SCAN+rVV10": -5.687, "PBEsol": -5.909, "RPBE": -4.438}}, "agreement_between_methods": ["The barrier for hopping spans 0.320 eV among these 3 methods, or 30% of their mean size.", "The adsorption energy spans 1.471 eV among these 3 methods, or 28% of their mean size.", "They agree on the sign of each energy that more than one of them gives."], "rates_per_second": {"about": "At 25, 100, 250 and 400 °C, for crossing one copy of that saddle from the site that its barrier counts from, by transition-state theory with no tunnelling or recrossing. Every method takes r²SCAN+rVV10's prefactors, which treat the adatom alone, on a held slab, as a quantum harmonic oscillator. The prefactors haven't been checked against measurements, and an error of 0.1 eV in a barrier changes a rate 49-fold at 25 °C and 5.6-fold at 400 °C.", "hopping, in the easiest direction": {"prefactor": "2.8e12, 2.8e12, 2.8e12, 2.8e12 (from vibrations of 2.7, 3.7 and 3.7 THz at the site, and 2.9 and 4.6 THz across the saddle)", "r²SCAN+rVV10": "7.9e-8, 6.7e-4, 2.0e1, 6.2e3", "PBEsol": "4.4e-8, 4.2e-4, 1.5e1, 4.8e3", "RPBE": "1.1e-2, 8.8e0, 1.8e4, 1.2e6", "fastest_over_slowest": "2.6e5, 2.1e4, 1.2e3, 2.5e2"}, "hopping, in any other direction": {"prefactor": "2.7e12, 2.7e12, 2.6e12, 2.6e12 (from vibrations of 2.7, 3.7 and 3.7 THz at the site, and 3.3 and 4.3 THz across the saddle)", "r²SCAN+rVV10": "4.2e-17, 2.6e-11, 1.0e-4, 4.6e-1", "PBEsol": "1.6e-15, 4.6e-10, 8.0e-4, 2.3e0", "RPBE": "6.1e-8, 5.4e-4, 1.7e1, 5.3e3", "fastest_over_slowest": "1.5e9, 2.1e7, 1.7e5, 1.1e4"}}, "routes_in_r²SCAN+rVV10": {"barrier for hopping, in the easiest direction": "The route runs along the close-packed rows. On the corrected potential the route has 4 moves, of 1.7, 1.6, 1.6 and 1.7 Å, and advances by (-2.8, 0.0) Å.", "barrier for hopping, in any other direction": "The route runs across the close-packed rows. On the corrected potential the route has 5 moves, of 1.7, 1.6, 3.4, 1.6 and 1.7 Å, and advances by (0.0, 7.9) Å."}, "sites_and_saddles_in_r²SCAN+rVV10": {"lowest site": {"nearest_neighbours_A": "4 Pt at 2.61, 1 Pt at 2.62", "height_over_the_clean_slab's_outermost_atom_A": 0.06, "most_displaced_atom_of_the_slab": "Pt, by 0.23 Å", "adatom's_Bader_charge_e": 0.01, "adatom's_Hirshfeld_moment_muB": 0.08, "cell's_moment_muB": 6.67, "change_in_the_work_function_eV": -0.06, "atoms_around_the_adatom_A": "Pt 0.00 0.00 0.00; Pt 1.43 1.89 -1.09; Pt -1.43 1.89 -1.10; Pt -1.43 -1.89 -1.09; Pt 1.43 -1.89 -1.09; Pt 0.00 0.00 -2.62; Pt -2.79 0.00 -2.43; Pt 2.79 0.00 -2.43; Pt 0.00 3.91 -0.07; Pt 0.00 -3.92 -0.07"}, "saddle of the hop in the easiest direction": {"energy_over_the_lowest_site_eV": 1.157, "nearest_neighbours_A": "1 Pt at 2.48, 1 Pt at 2.51, 1 Pt at 2.87", "height_over_the_clean_slab's_outermost_atom_A": 1.1, "most_displaced_atom_of_the_slab": "Pt, by 0.18 Å", "adatom's_Bader_charge_e": -0.07, "adatom's_Hirshfeld_moment_muB": 0.02, "cell's_moment_muB": 6.04, "change_in_the_work_function_eV": -0.16, "adatom's_rough_share_of_the_motion_along_the_path": 0.9, "atoms_around_the_adatom_A": "Pt 0.00 0.00 0.00; Pt -0.76 -0.01 -2.36; Pt 0.72 -2.15 -1.08; Pt 2.01 0.05 -2.05; Pt -2.05 -2.00 -1.06; Pt 0.67 1.91 -3.46; Pt -3.53 -0.04 -2.20; Pt 3.45 -2.05 -1.11"}, "saddle of the hop in another direction": {"energy_over_the_lowest_site_eV": 1.704, "nearest_neighbours_A": "2 Pt at 2.45", "height_over_the_clean_slab's_outermost_atom_A": 1.95, "most_displaced_atom_of_the_slab": "Pt, by 0.22 Å", "adatom's_Bader_charge_e": -0.08, "adatom's_Hirshfeld_moment_muB": 0.08, "cell's_moment_muB": 8.93, "change_in_the_work_function_eV": -0.18, "adatom's_rough_share_of_the_motion_along_the_path": 0.98, "atoms_around_the_adatom_A": "Pt 0.00 0.00 0.00; Pt 1.59 0.00 -1.87; Pt -1.59 0.00 -1.86; Pt 0.00 1.90 -3.01; Pt 0.00 -1.90 -3.01; Pt 2.80 2.00 -3.04; Pt 2.80 -2.00 -3.04; Pt -2.81 2.00 -3.04; Pt -2.81 -2.00 -3.04"}}, "clean_surface": {"work_function_eV": {"r²SCAN+rVV10": 5.51, "PBEsol": 5.49, "RPBE": 5.27}, "top_layer's_d_band_centre_from_the_Fermi_level_eV": {"r²SCAN+rVV10": {"Pt": -2.39}}, "largest_Hirshfeld_moment_of_an_atom_muB": {"r²SCAN+rVV10": 0.21, "PBEsol": 0.0, "RPBE": 0.0}}, "free_atom": {"moment_muB": {"r²SCAN+rVV10": 2.0, "PBEsol": 2.0, "RPBE": 2.0}, "has_fractional_occupations_in": ["PBEsol"]}, "notes_on_the_results": {"doubts": ["For the lowest site, saddle of the hop in the easiest direction and saddle of the hop in another direction, the program warned in r²SCAN+rVV10 that it couldn't confirm the electronic state as the lowest.", "The clean slab is magnetic in r²SCAN+rVV10 (up to 0.21 μB on an atom), but not in PBEsol and RPBE. That magnetism may be an error of the functional, which its values then carry."]}, "run_times": ["r²SCAN+rVV10 relaxation of a bulk metal in the DFT code (1 atoms): 10 s on 8 vCPUs (AMD EPYC).", "r²SCAN+rVV10 relaxation of a clean slab (104 atoms): 2,107 s on 16 vCPUs (AMD EPYC).", "search for sites and paths on the learned potential PET-MAD-S v1.6.0 (105 atoms): 116 s on 8 vCPUs (Intel Xeon).", "r²SCAN+rVV10 single points that steer the search in the DFT code, 5 runs (105 atoms): 921 to 1,208 s each on 16 vCPUs (AMD EPYC).", "search for sites and paths on the learned potential PET-MAD-S v1.6.0, corrected to the DFT points so far, 6 runs (105 atoms): 124 to 379 s each on 8 vCPUs (AMD EPYC).", "r²SCAN+rVV10 points that settle a minimum, and its search for lower states, in the DFT code (105 atoms): 2,552 s on 16 vCPUs (AMD EPYC).", "r²SCAN+rVV10 points that settle a saddle, and its search for lower states, in the DFT code, 3 runs (105 atoms): 1,088 to 1,425 s each on 32 vCPUs (AMD EPYC).", "r²SCAN+rVV10 single point of a clean slab, with the search for lower states, in the DFT code (104 atoms): 1,357 s on 32 vCPUs (AMD EPYC).", "r²SCAN+rVV10 states of a free atom in the DFT code (1 atoms): 323 s on 8 vCPUs (AMD EPYC).", "r²SCAN+rVV10 single points for the adatom's vibrations in the DFT code, 3 runs (105 atoms): 1,279 to 1,300 s each on 16 vCPUs (AMD EPYC).", "PBEsol relaxation of a bulk metal in the DFT code (1 atoms): 7 s on 8 vCPUs (AMD EPYC).", "PBEsol relaxation of a clean slab, 2 runs (104 atoms): 46 to 379 s each on 16 vCPUs (AMD EPYC).", "PBEsol single point of a clean slab, with the search for lower states, in the DFT code (104 atoms): 476 s on 16 vCPUs (AMD EPYC).", "PBEsol states of a free atom in the DFT code (1 atoms): 16 s on 8 vCPUs (AMD EPYC).", "PBEsol points that settle a minimum, and its search for lower states, in the DFT code (105 atoms): 490 s on 16 vCPUs (AMD EPYC).", "PBEsol points that settle a saddle, and its search for lower states, in the DFT code, 3 runs (105 atoms): 487 to 511 s each on 16 vCPUs (AMD EPYC).", "RPBE relaxation of a bulk metal in the DFT code (1 atoms): 8 s on 8 vCPUs (AMD EPYC).", "RPBE relaxation of a clean slab, 2 runs (104 atoms): 48 to 402 s each on 16 vCPUs (AMD EPYC).", "RPBE single point of a clean slab, with the search for lower states, in the DFT code (104 atoms): 468 s on 16 vCPUs (AMD EPYC).", "RPBE states of a free atom in the DFT code (1 atoms): 24 s on 8 vCPUs (AMD EPYC).", "RPBE points that settle a minimum, and its search for lower states, in the DFT code (105 atoms): 479 s on 16 vCPUs (AMD EPYC).", "RPBE points that settle a saddle, and its search for lower states, in the DFT code, 3 runs (105 atoms): 634 to 754 s each on 16 vCPUs (AMD EPYC)."]}